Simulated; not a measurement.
{"formula": "Ag2MgInTe4", "space_group": "I-4", "property": "orbital make-up of the electronic states", "method": {"name": "r²SCAN+rVV10, with Löwdin's projections of the states", "program": "our DFT code", "known_error": "In our tests on 61 crystals, our DFT code and VASP agreed within 0.05 eV on a centre and 1 point on a share nine times in ten, but another choice of orbitals often changes a share by 10 to 60% of itself, and typically moves a centre by 0.1 eV, or by 0.3 for an early metal's d and 0.7 for a metal's p."}, "notes": ["Our DFT code projects the states on free atoms' orbitals, made orthogonal by Löwdin's method, and our own script averages over energy, so counts and shares are approximate.", "A shell's centre is the mean energy of the middle 80% of its filled states, over all its element's atoms, and its marks are the means around their 10% and 90% points. Its count includes its share of the bonds, so a formally empty shell has one too.", "Energies are from the Fermi level, and states are counted down to −12 eV, or −17 for In 5s, In 5p, Te 5s and Te 5p. A shell may have gaps between its marks, so its centre is a mean and needn't be a level. Weight in a distant band can pull a mark far out, and the centre too.", "Densities of states are of both spins, and are converged to about 5%, except beside narrow peaks and in dips. Those at the Fermi level are averaged over about 0.1 eV, so beside a steep edge they take in its tail.", "The rest of the states lies in shells that aren't named, such as most elements' outer s, or in no orbital, as between the atoms. Most metals' empty p shells aren't projected on, so their neighbours' counts and shares take in part of that weight.", "These states are calculated without spin–orbit coupling, which would split In 5p and Te 5p."], "values": {"filled_shells": {"Ag 4d": {"electrons_per_atom": 9.8, "centre_eV": -3.76, "lower_mark_eV": -4.3, "upper_mark_eV": -2.0}, "In 5s": {"electrons_per_atom": 1.1, "centre_eV": -5.92, "lower_mark_eV": -11.2, "upper_mark_eV": -3.2}, "In 5p": {"electrons_per_atom": 1.7, "centre_eV": null, "lower_mark_eV": null, "upper_mark_eV": -1.2}, "Te 5s": {"electrons_per_atom": 1.8, "centre_eV": -10.75, "lower_mark_eV": -11.2, "upper_mark_eV": -8.2}, "Te 5p": {"electrons_per_atom": 4.7, "centre_eV": -2.13, "lower_mark_eV": -4.4, "upper_mark_eV": -0.4}}, "states_at_the_fermi_level_per_eV_per_atom": 0.59, "mean_states_per_eV_per_atom_in_ranges_from_the_fermi_level": {"−1.5 to 0 eV": 0.81, "−0.3 to 0 eV": 0.82, "0 to 0.3 eV": 0.38, "0 to 1.5 eV": 0.084}, "shares_at_the_fermi_level_percent": {"Te 5p": 79, "Ag 4d": 15, "In 5p": 1, "Te 5s": 1, "the rest": 4}, "states_at_the_fermi_level_per_eV_per_atom_of_its_element": {"Ag 4d": 0.36, "In 5s": 0.011, "In 5p": 0.056, "Te 5s": 0.007, "Te 5p": 0.93}}, "structure": {"cell": {"a": 6.368, "c": 12.895}, "sites": [["Ag", "2a", 0, 0, 0], ["Ag", "2c", 0, 0.5, 0.25], ["Mg", "2b", 0, 0, 0.5], ["In", "2d", 0, 0.5, 0.75], ["Te", "8g", 0.2442, 0.251, 0.1242]], "relaxed_in": "r²SCAN+rVV10", "starting_structure": "a calculated one from the Alexandria database"}, "ground_state": {"method": "r²SCAN+rVV10", "program": "our DFT code", "energy_above_hull_meV_per_atom": 77, "magnetic_order": "none"}, "notes_on_the_results": {"notes": ["Part of In 5p lies far down, among the s bands, which pull its lower mark down to −10.7 eV, and can pull its centre too, which comes out at −4.35 eV, so neither is given as a value.", "Within 1.5 eV of the Fermi level the density of states, per eV and atom and averaged over about 0.1 eV, is highest (0.93) at −1.25 eV. It stays above half of that from −2.48 to +0.08 eV, which reaches beyond those 1.5 eV. Within 1.5 eV of the Fermi level it is lowest (0.000) at +1.05 eV."]}, "run_times": {"this_property": ["Our DFT code, r²SCAN+rVV10 single point with density of states (8 atoms, 6×6×6 k-mesh, 12×12×12 k-mesh for the density of states): 47 s on 16 vCPUs (AMD EPYC)."]}}